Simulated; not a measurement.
{"formula": "Cs2LiY(BH4)6", "space_group": "Fm-3", "property": "orbital make-up of the electronic states", "method": {"name": "r²SCAN, with Löwdin's projections of the states", "program": "our DFT code", "known_error": "In our tests on 61 crystals, our DFT code and VASP agreed within 0.05 eV on a centre and 1 point on a share nine times in ten, but another choice of orbitals often changes a share by 10 to 60% of itself, and typically moves a centre by 0.1 eV, or by 0.3 for an early metal's d and 0.7 for a metal's p."}, "notes": ["Our DFT code projects the states on free atoms' orbitals, made orthogonal by Löwdin's method, and our own script averages over energy, so counts and shares are approximate.", "A shell's centre is the mean energy of the middle 80% of its filled states, over all its element's atoms, and its marks are the means around their 10% and 90% points. Its count includes its share of the bonds, so a formally empty shell has one too.", "Energies are from the valence-band top, and states are counted down to −12 eV, or −17 for Cs 5p, Y 4d and B 2p. A shell may have gaps between its marks, so its centre is a mean and needn't be a level. Weight in a distant band can pull a mark far out, and the centre too.", "The shares of the highest filled and the lowest empty state are means over any states that are degenerate with them. Those within 0.3 eV can differ, since a flatter band nearby can outweigh that state.", "The rest of the states lies in shells that aren't named, such as most elements' outer s, or in no orbital, as between the atoms. Most metals' empty p shells aren't projected on, so their neighbours' counts and shares take in part of that weight.", "The empty d shell of Cs isn't projected on, so the other atoms' shares take in part of that weight.", "The d shell of Y is wide enough to take in part of the neighbours' states, so its weight in the filled states can be too high.", "These states are calculated without spin–orbit coupling, which would split Cs 5p.", "The remaining notes are on the crystal's structure and ground state.", "The gap in r²SCAN is typically 20 to 30% too narrow, by our tests."], "structure": {"cell": {"a": 11.099}, "sites": [["Cs", "8c", 0.25, 0.25, 0.25], ["Li", "4a", 0, 0, 0], ["Y", "4b", 0.5, 0.5, 0.5], ["B", "24e", 0.2507, 0, 0], ["H", "48h", 0, 0.0911, 0.1909], ["H", "48h", 0, 0.1851, 0.4092]], "relaxed_in": "r²SCAN", "starting_structure": "a calculated one from the Materials Cloud three-dimensional crystals database, as copied in the data set Massive Atomic Diversity"}, "values": {"filled_shells": {"Cs 5p": {"electrons_per_atom": 6.0, "centre_eV": -5.81, "lower_mark_eV": -6.3, "upper_mark_eV": -5.5}, "Y 4d": {"electrons_per_atom": 1.6, "centre_eV": -2.53, "lower_mark_eV": -6.4, "upper_mark_eV": -0.8}, "B 2p": {"electrons_per_atom": 2.8, "centre_eV": -1.24, "lower_mark_eV": -2.3, "upper_mark_eV": -0.3}, "H 1s": {"electrons_per_atom": 1.0, "centre_eV": -2.42, "lower_mark_eV": -6.8, "upper_mark_eV": -0.3}}, "shares_within_0.3_eV_of_the_valence_band_top_percent": {"H 1s": 52, "B 2p": 46, "Y 4d": 1, "the rest": 1}, "shares_within_0.3_eV_of_the_conduction_band_bottom_percent": {"Y 4d": 67, "B 2p": 23, "H 1s": 5, "the rest": 6}, "shares_of_the_highest_filled_state_percent": {"H 1s": 51, "B 2p": 48, "the rest": 1}, "shares_of_the_lowest_empty_state_percent": {"Y 4d": 64, "B 2p": 26, "H 1s": 5, "the rest": 6}}, "ground_state": {"method": "r²SCAN", "program": "our DFT code", "energy_above_hull_meV_per_atom": 0, "magnetic_order": "none"}, "notes_on_the_results": {"notes": ["The highest energy at which Cs 5p holds most of the states is −5.56 eV, and the next band begins 2.60 eV above that."]}, "run_times": {"this_property": ["Our DFT code, r²SCAN single point with density of states (34 atoms, 4×4×4 k-mesh, 9×9×9 k-mesh for the density of states): 11 s on 16 vCPUs (AMD EPYC)."]}}